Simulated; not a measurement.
{"property": "formation energy and charge levels of a defect in a 2D semiconductor or insulator", "host": "monolayer antimonene (buckled honeycomb)", "formula": "Sb", "defect": "an adatom of In", "symbol": "In_ad", "series": ["Adatoms on monolayer antimonene, with what is put in changing", "Monolayers with In as an adatom, with the host changing"], "method": "Plane-wave PAW DFT in our DFT code, on a free-standing monolayer that repeats only in its plane, with no symmetry and no vibrations. r²SCAN+rVV10 made 93 rough relaxations in a cell of 24 sites at one k-point, from different sites, remade bonds, random moves and net spins, and from the lowest neutral shapes among 120 relaxations in a learned potential. The search had no starts from the learned potential PET-MAD. In 3,051 other cases its starts gave a neutral form over 0.1 eV (4% of a typical gap) below the other first starts' in 1.0%, and such a form of another defect in 2.4%. That test covered only neutral states. r²SCAN+rVV10 relaxed the lowest few at each charge in the main cell of 72 sites at Γ, and HSE06, which has no dispersion here, relaxed the lowest few of those, and each charge's shape at the next. r²SCAN+rVV10 also tried HSE06's lowest. rev-vdW-DF2 relaxed only r²SCAN+rVV10's lowest, or failing that HSE06's. Each of these three functionals has its own lattice, which is held. Forces were brought under 0.025 eV/Å. The charges from −2 to +2 were tried. The screened hybrid is a single point on HSE06's structure. It is r²SCAN with a share of exact exchange that follows the sheet's calculated screening, from 7% at short range to 100% at long range. Spin–orbit coupling is only in the values that name it, which are single points with any moment along the normal. Each listed charge's lowest state in the main cell was tested by our DFT code's search for lower electronic states. A charged cell is corrected to a lone defect by our own form of the dielectric-slab correction (after Komsa and others, Phys. Rev. X 4, 031044), with r²SCAN+rVV10's static polarisabilities and the far atoms' potentials.", "lab_check_and_known_error": "This kind missed its lab check for levels, sites and ionisation energies, and passed it for the type of doping. The levels were measured by tunnelling in Mo and W dichalcogenides on substrates, while these sheets are free, and are themselves uncertain by 0.1 to 0.35 eV. With spin–orbit shifts added, HSE06's one-electron levels missed 21 measured depths by 0.30 eV on average (14% of the gap, against a mark of 10%), mostly by being shallower, and ordered 87% of clearly different pairs rightly. Its charge transition levels missed 12 by 0.29 eV (15%), the screened hybrid's by 0.27 (14%), and both ordered only 55% rightly. HSE06 had the measured type of doping in 24 of 26 cases, and the site, shape or spin in 10 of 14, some of them measured on thicker crystals, and two hosts' ionisation energies missed by 3% on average. Before doubtful measurements were set aside those were 25 of 29, 10 of 15 and, for three hosts, 6%. No formation energy was checked against a measurement. In r²SCAN+rVV10, and mostly in Mo and W dichalcogenides, a cell about twice as large moved formation energies and levels by 0.02 eV on average (under 1% of the mean energy or gap), though a shallow carrier's can move by 0.2. In that functional VASP repeated 49 formation energies to 0.02 eV on average (0.7% of their mean size), and 99 levels to under 0.01 eV (0.3% of the gap). In 59 cases from across this kind, a search with three times the starts found an HSE06 state that was over 0.1 eV lower (4% of a typical gap) at 10 of 195 charges, by up to 0.85 eV, though at none in a Mo or W dichalcogenide.", "definitions": "A defect counts as named while its guests stay near their sites and no other atom leaves its own by most of a bond. Other defects of the same atoms, such as swaps, weren't searched in full. Charge transition levels are thermodynamic, between the lowest shapes and spins found at each charge, and include the weakly screened energy of charging a sheet in vacuum. Of the band gaps, only the screened hybrid's and G₀W₀'s have that energy too, so a level just beyond another method's edge (a negative depth) can be inside a free sheet's gap. The screened hybrid's depths can be a few tenths of an eV too large, as its gap is mostly wider than G₀W₀'s and lacks spin–orbit coupling. A substrate or a dielectric would narrow the gap, and make donors and acceptors shallower. A carrier spreads over the cell if its mean weight on the outer half of the atoms is over 60% of that on all. A charge that is only such a carrier isn't counted, and a method that doesn't hold a charge has no value for its levels. A defect that is positive at mid-gap acts as a donor, and one that is negative as an acceptor, while a neutral one may still be a deep trap. There two charges are given where a level lies within 0.1 eV, and a neutral defect's spread carrier counts as given up. The screening length is 2π times the in-plane polarisability. One-electron levels are Kohn–Sham eigenvalues above that method's valence band, aligned by the far atoms with no charge correction. They're among the ten bands on either side of the last filled one, less those that spread over the cell. Without spin or spin–orbit coupling each holds two electrons. HSE06's solid reservoirs have r²SCAN+rVV10's cells, which are scaled to its own minimum unless they hold layers, chains or molecules. In a limit that is rich in one of the host's elements, the monolayer sets the other's, and no further compound is considered. A method in which the monolayer is unstable against its elements has no such limits. Heights count from the bent sheet, and nearest atoms are in Å from the defect's middle, with z along the normal. Moments are Hirshfeld's. A small v is a vacancy.", "notes": ["In_ad(-1) is counted, in r²SCAN+rVV10 and the runs that start from it, with another shape. There: One In lies 2.04 Å beyond the sheet's outer plane of atoms, bridging two atoms, with 2 Sb at 3.06 Å. The sheet bends by 0.2 Å across the cell.", "At the charge +2, r²SCAN+rVV10 didn't hold a further hole at the defect.", "At the charge -2, r²SCAN+rVV10 didn't hold a further electron at the defect."], "host_values": {"lattice_constants_Å": {"HSE06": [4.08], "r²SCAN+rVV10": [4.071], "rev-vdW-DF2": [4.098]}, "bonds_in_HSE06_Å": {"Sb–Sb": [2.85]}, "band_gap_eV": {"HSE06": 1.8, "screened hybrid": 2.53, "r²SCAN+rVV10": 1.5, "rev-vdW-DF2": 1.22, "r²SCAN+rVV10 with spin–orbit coupling": 1.23, "G₀W₀ from r²SCAN, on HSE06's structure": 2.48}, "valence_band_from_the_vacuum_eV": {"HSE06": -5.24, "screened hybrid": -5.63, "r²SCAN+rVV10": -5.07, "rev-vdW-DF2": -4.96, "r²SCAN+rVV10 with spin–orbit coupling": -4.8}, "static_screening_length_in_r²SCAN+rVV10_Å": 31.1}, "formation_energy_when_neutral_eV": {"from solid In (I4/mmm)": {"HSE06": 1.23, "r²SCAN+rVV10": 1.3, "rev-vdW-DF2": 1.08}}, "energy_released_as_the_free_neutral_atom_joins_the_sheet_eV": {"HSE06": 1.08, "r²SCAN+rVV10": 1.34, "rev-vdW-DF2": 1.35}, "charge_with_the_Fermi_level_at_mid_gap": {"HSE06": "+1", "screened hybrid": "+1", "r²SCAN+rVV10": "+1 or 0", "rev-vdW-DF2": "+1 or 0"}, "charges_stable_within_the_gap": {"HSE06": [1, 0], "screened hybrid": [1, 0, -1]}, "charge_transition_levels": [{"transition": "(+1/0)", "from_the_vacuum_eV": {"HSE06": -4.19, "screened hybrid": -4.24, "r²SCAN+rVV10": -4.28, "rev-vdW-DF2": -4.37, "r²SCAN+rVV10 with spin–orbit coupling": -4.29}, "above_the_valence_band_eV": {"HSE06": 1.05, "screened hybrid": 1.39, "r²SCAN+rVV10": 0.79, "rev-vdW-DF2": 0.59, "r²SCAN+rVV10 with spin–orbit coupling": 0.52}, "below_the_conduction_band_eV": {"HSE06": 0.75, "screened hybrid": 1.14, "r²SCAN+rVV10": 0.71, "rev-vdW-DF2": 0.63, "r²SCAN+rVV10 with spin–orbit coupling": 0.72}}, {"transition": "(0/-1)", "caution": "Some of these results are doubtful; see the notes after them.", "from_the_vacuum_eV": {"HSE06": -3.4, "screened hybrid": -3.36, "r²SCAN+rVV10": -3.44, "rev-vdW-DF2": -3.59, "r²SCAN+rVV10 with spin–orbit coupling": -3.44}, "above_the_valence_band_eV": {"HSE06": 1.84, "screened hybrid": 2.27, "r²SCAN+rVV10": 1.63, "rev-vdW-DF2": 1.37, "r²SCAN+rVV10 with spin–orbit coupling": 1.36}, "below_the_conduction_band_eV": {"HSE06": -0.04, "screened hybrid": 0.26, "r²SCAN+rVV10": -0.13, "rev-vdW-DF2": -0.15, "r²SCAN+rVV10 with spin–orbit coupling": -0.13}, "notes_on_the_results": {"caution": ["The defect overlaps its images, so this value depends on the cell's size. In r²SCAN+rVV10 it moves by +0.18 eV from Γ to the zone's boundary. At the charge -1, r²SCAN+rVV10 has another shape or spin than HSE06, and rev-vdW-DF2 starts from that."]}}], "agreement_of_the_methods": "HSE06, r²SCAN+rVV10 and rev-vdW-DF2 agree on the sign of the formation energy from the elements, and span 0.22 eV, or 17% of the largest. HSE06, screened hybrid, r²SCAN+rVV10 and rev-vdW-DF2 agree on its charge at mid-gap, though a level lies close to there. From the vacuum, the 4 functionals' (+1/0) levels span 0.18 eV, or 10% of HSE06's gap. From the vacuum, the 4 functionals' (0/-1) levels span 0.23 eV, or 13% of HSE06's gap.", "states": [{"charge": 1, "method": "HSE06", "net_spin_μB": 0, "structure": "One In lies 2.17 Å beyond the sheet's outer plane of atoms, in line with a site of Sb on the sheet's far side along the normal, with 3 Sb at 3.29 Å. The sheet bends by 0.4 Å across the cell.", "Bader_charges_e": ["In +0.55"], "one_electron_levels_in_the_gap_eV": {"HSE06": ["1.54 (×2): empty, 87% on Sb, 13% on In", "1.63: empty, 85% on Sb, 15% on In"], "r²SCAN+rVV10 with spin–orbit coupling": ["0.93 (×2): empty", "0.97 (×2): empty"]}, "charge_correction_eV": 0.66, "nearest_atoms": ["In 0.00 0.00 2.63", "Sb -1.99 1.16 0.28", "Sb 0.02 -2.32 0.30", "Sb 2.03 1.16 0.32", "Sb 0.04 0.00 -1.36"], "next_states_found": [{"higher_by_eV": {"HSE06": 0.13}, "net_spin_μB": 0, "structure": "One In lies 2.29 Å beyond the sheet's outer plane of atoms, in a hollow, with 3 Sb at 3.39 Å. The sheet bends by 0.7 Å across the cell."}]}, {"charge": 0, "method": "HSE06", "net_spin_μB": 1, "structure": "One In lies 2.12 Å beyond the sheet's outer plane of atoms, bridging two atoms, with 2 Sb at 3.16 Å. The sheet bends by 0.2 Å across the cell.", "largest_moments_μB": ["In 0.18", "Sb 0.11", "Sb 0.11", "Sb 0.06", "Sb 0.06"], "Bader_charges_e": ["In +0.41"], "one_electron_levels_in_the_gap_eV": {"HSE06": ["1.27: up, filled, 82% on Sb, 18% on In", "1.62: down, empty, 89% on Sb, 11% on In"], "r²SCAN+rVV10 with spin–orbit coupling": ["0.80: filled", "1.06: empty", "1.10: empty"]}, "nearest_atoms": ["In 0.00 0.00 2.78", "Sb 1.66 1.41 0.50", "Sb -0.39 -2.15 0.50", "Sb -2.42 1.39 0.71", "Sb -0.45 0.25 -1.02"], "next_states_found": [{"higher_by_eV": {"HSE06": 0.02}, "net_spin_μB": 1, "structure": "One In lies 2.29 Å beyond the sheet's outer plane of atoms, in a hollow, with 3 Sb at 3.33 Å. The sheet bends by 0.3 Å across the cell."}]}, {"charge": -1, "method": "HSE06", "net_spin_μB": 0, "structure": "One In lies 2.25 Å beyond the sheet's outer plane of atoms, in a hollow, with 3 Sb at 3.29 Å. The sheet bends by 0.3 Å across the cell.", "Bader_charges_e": ["In +0.32"], "one_electron_levels_in_the_gap_eV": {"HSE06": ["1.28: filled, 87% on Sb, 14% on In"], "r²SCAN+rVV10 with spin–orbit coupling": ["0.89 (×2): filled"]}, "charge_correction_eV": 0.55, "nearest_atoms": ["In 0.00 0.00 2.75", "Sb -1.91 -1.11 0.31", "Sb 1.92 -1.10 0.31", "Sb 0.00 2.21 0.31", "Sb -2.12 1.23 -1.28", "Sb 0.01 -2.45 -1.28", "Sb 2.13 1.23 -1.28"], "next_states_found": [{"higher_by_eV": {"HSE06": 0.01}, "net_spin_μB": 0, "structure": "One In lies 2.10 Å beyond the sheet's outer plane of atoms, bridging two atoms, with 2 Sb at 3.13 Å. The sheet bends by 0.3 Å across the cell."}, {"higher_by_eV": {"HSE06": 0.11}, "net_spin_μB": 2, "structure": "One In lies 2.04 Å beyond the sheet's outer plane of atoms, in line with a site of Sb on the sheet's far side along the normal, with 3 Sb at 3.17 Å."}]}], "lowest_neutral_shapes_of_the_search": [{"method": "r²SCAN+rVV10, roughly, in the small cell", "above_the_lowest_eV": 0.0, "net_spin_μB": 1, "structure": "One In lies 2.06 Å beyond the sheet's outer plane of atoms, bridging two atoms, with 2 Sb at 3.10 Å."}, {"method": "r²SCAN+rVV10, roughly, in the small cell", "above_the_lowest_eV": 0.08, "net_spin_μB": 1, "structure": "One In lies 2.28 Å beyond the sheet's outer plane of atoms, in a hollow, with 3 Sb at 3.26 and 3.30 (×2) Å."}], "run_times": ["r²SCAN+rVV10 single point in our DFT code (24 atoms): 11 s on 4 vCPUs (AMD EPYC).", "r²SCAN+rVV10 rough relaxations of the search, up to eight in turn, in our DFT code, 18 runs (25 atoms): 53 to 8,724 s each on 4 vCPUs (AMD EPYC 9755).", "relaxations with a learned potential, and not DFT (25 atoms): 2 s on one shared H100.", "r²SCAN+rVV10 single point in our DFT code, 5 runs (72 to 73 atoms): 31 to 145 s each on 16 vCPUs (AMD EPYC, AMD EPYC 9755).", "r²SCAN+rVV10 relaxation in our DFT code, 15 runs (73 atoms): 136 to 773 s each on 16 vCPUs (AMD EPYC 9755, Intel Xeon 6975P-C).", "HSE06 single point in our DFT code (72 atoms): 15 s on one H200.", "HSE06 relaxation in our DFT code, 13 runs (73 atoms): 12 to 30 s each on one H100.", "HSE06 search for a lower electronic state in our DFT code, 5 runs (73 atoms): 27 to 36 s each on one H100.", "r²SCAN+rVV10 search for a lower electronic state in our DFT code, 5 runs (73 atoms): 240 to 351 s each on 16 vCPUs (AMD EPYC 9755).", "screened hybrid single point in our DFT code (72 atoms): 30 s on one H200.", "screened hybrid single point with a search for a lower electronic state in our DFT code, 3 runs (73 atoms): 40 to 98 s each on one H100.", "rev-vdW-DF2 single point in our DFT code (72 atoms): 29 s on 16 vCPUs (AMD EPYC).", "rev-vdW-DF2 relaxation with a search for a lower electronic state in our DFT code, 3 runs (73 atoms): 103 to 363 s each on 16 vCPUs (AMD EPYC 9755).", "r²SCAN+rVV10 spin–orbit single point in our DFT code (72 atoms): 15 s on one H200.", "r²SCAN+rVV10 spin–orbit single point with a search for a lower electronic state in our DFT code, 3 runs (73 atoms): 12 to 27 s each on one H100."]}